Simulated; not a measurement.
{"series": "Si3H8* + Cl* → SiH3SiH2SiH2* + HCl* on IrSi(011)", "what_changes": "the layer that covers the face", "about": "These values are gathered from the members' own records, and the series may have further members that aren't given here. A pair of members is compared in the methods that have both. The methods disagree on it if two put it in opposite orders, each by more than any stated margin, and it's otherwise too close to tell if one is within that margin. Signs are counted likewise. A percentage is null where the mean size is within the margin. Agreement between methods doesn't show that they're right.", "quantities": [{"quantity": "the top above the reactants, in eV", "methods_and_checks": ["Plane-wave PAW DFT. rev-vdW-DF2 made the structures and vibrations, from starts that learned potentials proposed, and r²SCAN+rVV10, optB88-vdW and RPBE are single points on those structures. optB88-vdW is close kin to rev-vdW-DF2, so their agreement shows little. RPBE has no dispersion, so it binds large fragments too weakly, to the slab and to each other. A star marks what is adsorbed. Energies are electronic, with no zero-point energy unless they say so. PET-MAD ran with D3 dispersion. A covered cell keeps its whole layer, and no barrier to getting through that is counted. Against 15 barriers of small molecules on Ru, Rh, Ir and NiAl, derived from measurements (three are those of functionals that match molecular beams, one of them RPBE), the mean absolute error was 0.41 eV (46% of the mean size) in rev-vdW-DF2, 0.50 (55%) in r²SCAN+rVV10, 0.35 (39%) in optB88-vdW and 0.16 (18%) in RPBE. On average rev-vdW-DF2 put the 7 from the gas 0.56 eV (77%) too low, the 5 splittings on the surface 0.29 eV (31%) too low and the 3 recombinations 0.28 eV (22%) too high. In rev-vdW-DF2, 29 differences between them of over 0.2 eV (0.87 on average) were 58% off, and 86% had the right sign. So rev-vdW-DF2 missed our pass mark (0.2 eV and 25%, with differences under 50% off and 85% right in sign). RPBE met it. Trends between faces are barely tested. No measured case had a halogen, a precursor or a large ligand, or was on Mo or a silicide. That check is of clean faces. Among spectators only two values were checked, water's binding among O on Ru and CO's barrier to burning among O on Rh (with 0.44 of a layer, against the measured 0.5), and the mean absolute error was 0.18 eV (20% of the mean size) in rev-vdW-DF2, 0.33 (37%) in r²SCAN+rVV10, 0.18 (21%) in optB88-vdW and 0.27 (30%) in RPBE. These are too few for a pass."], "members": [{"member": "none", "note": "On the lowest proposed path DFT couldn't converge this step's saddle, so the barrier is only an estimate, which may be too high or too low.", "r²SCAN+rVV10": 0.18, "optB88-vdW": 0.56, "RPBE": 0.57}, {"member": "Cl*, 12 in the cell, or 7.6 a nm²", "note": "Its own record lists doubts. ", "rev-vdW-DF2": 1.42, "r²SCAN+rVV10": 1.42, "optB88-vdW": 1.58, "RPBE": 2.55}]}]}